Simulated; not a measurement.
{"formula": "ZrRh2Zn", "space_group": "Fm-3m", "property": "plasma frequency and Fermi velocity", "method": {"name": "r²SCAN", "program": "The DFT code and BoltzTraP2 26.3.1", "known_error": "In our tests on 28 metals, its plasma frequencies missed the measured ones by 13% in the median and were mostly too high, most of all in the magnets Fe and FeSn, at 1.7 and 2.6 times the measured."}, "notes": ["BoltzTraP2 interpolated the bands from 680 irreducible k-points. The sums over the Fermi surface are at 300 K, without spin–orbit coupling. The plasma frequency is Drude's, unscreened. All electrons are taken to have one mean free path λ, which isn't calculated. Correlations that make electrons heavier are left out."], "structure": {"cell": {"a": 6.259}, "sites": [["Zr", "4a", 0, 0, 0], ["Rh", "8c", 0.25, 0.25, 0.25], ["Zn", "4b", 0.5, 0.5, 0.5]], "relaxed_in": "r²SCAN", "starting_structure": "a calculated one from the Materials Project"}, "values": {"plasma_frequency_eV": 3.09, "rms_fermi_velocity_1e5_m_per_s": 5.48, "resistivity_times_mean_free_path_1e-16_ohm_m2": 30.5}, "ground_state": {"method": "r²SCAN", "program": "dft", "energy_above_hull_meV_per_atom": 0, "magnetic_order": "none"}, "notes_on_the_results": {"notes": ["On their own k-mesh, these sums have 0.19 states per eV and atom at the Fermi level."]}, "run_times": {"this_property": ["r²SCAN single point with band energies, 7 runs (4 atoms, 9×9×9 k-mesh): from 4 s (bands at 56 k-points) to 15 s (bands at 680 k-points) on 4 vCPUs (AMD EPYC), summing to 70 s.", "BoltzTraP2, band interpolation and Boltzmann transport, 4 runs (4 atoms, 2 bands): from 7 s (56 irreducible k-points) to 17 s (680 irreducible k-points) on 4 vCPUs (Intel Xeon), summing to 41 s.", "Together these used 7.4 vCPU-minutes."]}}